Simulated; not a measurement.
{"formula": "CaF2", "space_group": "Fm-3m", "property": "the optical frequencies, with the atoms that move in each", "method": {"name": "lattice dynamics at Γ, starting from the crystal as relaxed in AM05", "program": "VASP 6.6.1", "run_in": "AM05", "as_run": ["VASP calculated the vibrations at Γ from displacements in AM05, for the relaxed crystal."], "in_general": "The harmonic frequencies at the zone centre of the primitive cell are calculated in the ground state's own method and magnetic order, for a metal or an insulator. They leave out the longitudinal shift, anharmonicity and the rest of the zone, so they can't show that a crystal is stable. Against 15 or more crystals' measurements, r²SCAN's and HSE06's highest frequency was typically 2 or 3% off, more if soft. Our DFT code gives the force constants, or VASP the forces on displaced atoms, from which our own scripts take them. The scripts impose the crystal's symmetry and the acoustic sum rule, and find the modes."}, "notes": ["VASP calculated the vibrations at Γ from displacements in AM05, for the relaxed crystal."], "values": {"lowest_optical_vibration_at_Γ_in_cm⁻¹": 235, "highest_vibration_at_Γ_without_the_longitudinal_shift_in_cm⁻¹": 311}, "structure": {"cell": {"a": 5.448}, "sites": [["Ca", "4a", 0, 0, 0], ["F", "8c", 0.25, 0.25, 0.25]], "relaxed_in": "AM05", "starting_structure": "a measured one from the Crystallography Open Database"}, "notes_on_the_results": {"notes": ["Optical vibrations at Γ in cm⁻¹, each with the element that has the largest share of its kinetic energy: 235 (×3, 51% F), 311 (×3, 100% F). In a polar crystal these are the transverse frequencies.", "Each element's frequency in cm⁻¹, if one of its atoms moved in every primitive cell, all in step, with the other atoms held, as a root mean square over sites and directions: Ca 164 and F 250. That leaves out the forces between an atom and its own copies, the nearest 3.9 Å away, so an atom that moved alone could be far faster. The root mean square of all the frequencies at Γ, with the three acoustic ones as zero, is 225 cm⁻¹."]}, "run_times": {"this_calculation": ["VASP, AM05 forces in one displaced cell for Γ phonons, 2 runs (3 atoms, 6×6×6 k-mesh): 15 to 18 s each on 16 vCPUs (Intel Xeon)."]}}